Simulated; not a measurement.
{"formula": "Ba3(AsO4)2", "space_group": "R-3m", "property": "point defect", "of": {"defect": "Cl on O's site", "site": ["O", "6c", 0, 0, 0.3279]}, "method": {"name": "HSE06 supercell at one k-point, with the atoms held where r²SCAN left them after a search in PBEsol, and corrected for its size", "program": "VASP 6.6.1, with our DFT code for the band gap and the permittivities, and pydefect 0.10.1 for the correction", "known_error": "Twenty donors' levels were 0.13 eV from measured ones on average, but the eight deeper than 0.1 eV were 0.3 off and the worst 1.2."}, "notes": ["Charges from +1 to −1 were calculated, in a supercell of 52 atoms whose images lie 9.7 Å apart. There, at one mean-value k-point, away from Γ, VASP relaxed twelve defect structures with PBEsol, and then, with r²SCAN, the best at each charge that the defect held. A relaxation stops, often at its first step in the second functional, once it is predicted to gain under 4 meV more in the first or 8 meV in the second, and that gain is counted. One that runs out of steps may have up to 50 meV left. The size correction (after Kumagai and Oba) uses a static permittivity of 10 to 23 by axis. Of two sites it is on the one that is lowest at a charge of +1, by 0.33 eV in PBEsol. Its other charges were started only there, and on another site its levels may differ.", "Only the nearest neighbours are listed, so longer bonds may be left out.", "The remaining notes are on the crystal's structure and ground state.", "The gap in r²SCAN is typically 20 to 30% too narrow, by our tests."], "caution": "Some of these results are doubtful; see the notes after them.", "values": {"host_band_gap_eV": 6.28, "stable_charges": [1, -1], "transition_levels": [{"charges": "+1/-1", "above_valence_band_eV": 3.63, "below_conduction_band_eV": 2.65}]}, "structure": {"cell": {"a": 5.783, "c": 21.291}, "sites": [["Ba", "3a", 0, 0, 0], ["Ba", "6c", 0, 0, 0.2061], ["As", "6c", 0, 0, 0.4071], ["O", "6c", 0, 0, 0.3279], ["O", "18h", 0.1595, 0.8405, 0.5659]], "relaxed_in": "r²SCAN", "starting_structure": "a measured one from the Crystallography Open Database"}, "ground_state": {"method": "r²SCAN", "program": "our DFT code", "energy_above_hull_meV_per_atom": 0, "magnetic_order": "none"}, "notes_on_the_results": {"notes": ["VASP then ran HSE06 on three of the defect's structures and on the perfect cell, with the atoms held. Those are the states that were stable in r²SCAN or might become so, and the hybrid hasn't tested any other charge. The valence-band top is the perfect cell's highest level, moved by r²SCAN's step from its k-point to the true top, and the gap of 6.3 eV is HSE06's by our DFT code.", "As the Fermi level rises through the gap, the defect's charge goes from +1 to −1. (+1/−1) lies 3.63 eV above the valence-band top and 2.65 eV below the conduction-band bottom. It takes more than one electron at once (negative U), and there the charge 0 lies 0.15 eV higher.", "Counting from the valence-band top, the study from r²SCAN's energies, in the same gap, has (+1/−1) at 3.60 eV.", "At a charge of +1, it has 1 As at 2.18 Å and 1 Ba at 2.87 Å, where O had 1 As at 1.69 Å and 1 Ba at 2.59 Å. At a charge of −1, it has 4 Ba at 2.77 to 3.21 Å, 6 O at 2.99 to 3.37 Å and 1 As at 3.17 Å, where O had 1 As at 1.69 Å, 4 Ba at 2.59 to 3.34 Å and 6 O at 2.77 to 3.35 Å, and one As atom has moved 1.4 Å away from the defect's site.", "HSE06 often makes so wide a gap too narrow, by a few tenths of an eV or, in the widest, by over 2 eV, so levels may lie further from one edge or both than is given, and one just inside the true gap may be missed."]}, "run_times": {"this_property": ["Our DFT code, r²SCAN single point (13 atoms, 4×4×4 k-mesh): 7 s on 4 vCPUs (AMD EPYC).", "Our DFT code, HSE06 single point with band energies (13 atoms, 25 k-points, bands at 1 k-point): 20 s on 16 vCPUs (AMD EPYC).", "Our DFT code, r²SCAN single point with band energies (13 atoms, 108 k-points, bands at 4 k-points): 11 s on 4 vCPUs (AMD EPYC).", "Our DFT code, r²SCAN DFPT Γ-point phonons, permittivity and Born charges with their ground state (13 atoms, 4×4×4 k-mesh, further k-points of its own for the field's response): 24 s on 16 vCPUs (AMD EPYC).", "pydefect, finite-size charge corrections, 13 runs: 2 to 4 s each on 4 vCPUs, summing to 32 s.", "Its runs, timed or not, include those on the perfect crystal, and the semilocal search for the defect's structures."]}}